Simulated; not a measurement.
{"formula": "ScTaO4", "space_group": "P2/c", "property": "band gap's change with temperature", "method": {"name": "the non-adiabatic theory of Allen, Heine and Cardona, with r²SCAN's electrons and harmonic phonons from displaced atoms in a supercell", "program": "VASP 6.6.1, with our DFT code for the Born charges and the electronic permittivity; UPET 0.3.1 for the learned potentials; phonopy 4.13.0 to test the phonons; and our own scripts for the force constants, the longest polar waves and Fröhlich's estimate", "known_error": "In our tests on tetrahedral group IV, III–V and II–VI semiconductors, 12 slopes near 300 K were typically 12% off measurement, mostly too gentle, and 15 zero-point shifts 40% off (most against the values in Miglio et al., arXiv:2011.12765), mostly too large in size, but other crystals may err far more: in LiH the method missed nearly all of the gap's measured fall from 0 to 300 K."}, "notes": ["The phonons were calculated in one supercell, of 48 atoms and with one wave vector for its electrons, and interpolated to a mesh of 16×14×14, with a correction for longer polar waves.", "A broadening of the levels by 20 meV leaves the polar phonons' part of the slope unsure by about 20%, and usually too steep.", "With Ta, spin–orbit coupling can change an edge and its shift.", "Each shift, and each change of the cell, is from the static crystal, whose atoms are at rest. A band edge's shift is positive upward in energy. The edges' wave vectors are the ground state's, and a real or warm crystal may order its valleys otherwise. Excitons, spin–orbit coupling and the phonons' anharmonicity are left out.", "Fröhlich's binding, αħω, is what the field of the polar phonons alone would give a carrier at its band edge, and is only for comparison. Its mass is the square of the mean of √m over directions and over the edge's bands, a polar phonon's energy from the edge.", "A band edge's k is in the reciprocal vectors of the cell that is given.", "The remaining notes are on the crystal's structure and ground state.", "In a wide-gap oxide of Ti, V, Nb, Ta, Mo or W, the gap in r²SCAN is typically 0 to 15% below the measured edge of absorption, by our tests."], "caution": "Some of these results are doubtful; see the notes after them.", "values": {"slope_at_300_K_meV_per_K": null, "zero_point_shift_meV": null, "shift_at_300_K_meV": null}, "structure": {"cell": {"a": 4.807, "b": 5.69, "c": 5.11, "beta": 91.42}, "sites": [["Sc", "2e", 0, 0.1771, 0.25], ["Ta", "2f", 0.5, 0.6778, 0.25], ["O", "4g", 0.2358, 0.1159, 0.5944], ["O", "4g", 0.2824, 0.3932, 0.0646]], "relaxed_in": "r²SCAN", "starting_structure": "a calculated one from the Materials Project"}, "ground_state": {"method": "r²SCAN", "program": "our DFT code", "energy_above_hull_meV_per_atom": 0, "band_gap_eV": 4.66, "band_gap_with_spin_orbit_eV": 4.65, "magnetic_order": "none"}, "notes_on_the_results": {"notes": ["No value is given.", "In r²SCAN a phonon branch is imaginary or nearly so between the wave vectors that were calculated.", "Either the crystal is close to a distortion or the interpolation fails, and harmonic averages can't be trusted.", "The run's numbers follow all the same, and may be far off.", "At a fixed lattice, zero-point motion moves the valence edge (at Γ) by +322 meV and the conduction edge (at a point near k = (0, 0.07, 0)) by −293, and so the gap by −615.", "At 300 K these are +400, −341 and −741 meV.", "For comparison, the long-range field of polar phonons alone would bind a hole by 391 meV (α = 4.6, with ⟨√m⟩² = 4.6 electron masses), and an electron by 306 meV (α = 3.6, with ⟨√m⟩² = 2.8 electron masses).", "That is Fröhlich's αħω, with ε∞ = 4.7, ε₀ = 21.1 and a mean polar phonon of 86 meV.", "The phonons' mean energy is 48 meV.", "The atoms' root mean square displacements along one axis at 0 and 300 K are, in pm: O 5.4 and 8.3; Sc 4.1 and 7.8; Ta 2.8 and 7.0.", "The crystal distorts, or has imaginary modes at rest or under a slight strain, in the learned potential PET-OMAD, which relaxes the structure in place of DFT.", "The thermal expansion is left out, since in the learned potential PET-MAD, which relaxes the structure in place of DFT, the crystal's phonons, averaged over its pulls and pushes, have an imaginary mode of 57i cm⁻¹.", "It may be unstable, or turn so under a slight strain, but a potential can also invent such a mode.", "Without the expansion there are no totals.", "At a fixed lattice, the gap changes by −0.772 meV/K near 300 K.", "None of these shifts is settled.", "Halving that mesh moves the shifts at 0 and 300 K by 0 and 2 meV, and the slope by 0.00 meV/K.", "Another valley lies close to the valence edge, and may shift differently.", "Another valley lies close to the conduction edge, and may shift differently.", "The conduction edge's shift was taken 0.07 Å⁻¹ from it, at the nearest point that the sums' meshes hold, which makes it less sure.", "Some phonons come out imaginary or next to zero from the interpolation, and the imaginary ones are left out.", "In VASP's runs for the vibrations, the gap between the wave vectors of the ground state's edges is 4.65 eV before any shift.", "The remaining notes are on the crystal's structure and ground state.", "Learned potentials relaxed some other structures of this formula and put them higher, and DFT didn't calculate them, so one may still be lower."]}, "run_times": {"this_property": ["Our DFT code, r²SCAN single point (12 atoms, 72 k-points): 4 s on 4 vCPUs (AMD EPYC).", "Our DFT code, r²SCAN DFPT permittivity and Born charges with their ground state (12 atoms, 72 k-points, 288-point k-mesh for the field's response in a reduced basis): 53 s on 16 vCPUs (AMD EPYC).", "The learned potential PET-OMAD, relaxation, and quasi-harmonic phonons in supercells (12-atom unit cell): 3.2 min on 4 vCPUs (AMD EPYC).", "The learned potential PET-MAD, relaxation, and quasi-harmonic phonons in supercells (12-atom unit cell): 3.4 min on 4 vCPUs (AMD EPYC).", "Our DFT code, r²SCAN single point with band energies, 7 runs (12 atoms, 72 k-points): from 7 s (bands at 1 k-point) to 14 s (bands at 40 k-points) on 4 vCPUs (AMD EPYC), summing to 67 s."]}}